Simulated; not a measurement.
{"formula": "Cs2AgCu2Br6", "space_group": "C2/m", "property": "magnetic ground state among collinear orders", "method": {"name": "r²SCAN+U+rVV10 (U = 3 eV on Cu)", "program": "dft", "known_error": "It can choose the wrong order, or give one to a crystal that really has none, and on three antiferromagnets of divalent Cu in our tests, r²SCAN with a U made the strongest coupling 1.3 to 1.9 times the measured one. Its competing phases and elements may have used any of our builds. Put on one zero, their energies agreed within 0.13 meV per atom in nine of ten, but about one magnetic run in fifty ended in another state."}, "caution": "Some of these results are doubtful; see the notes after them.", "values": {"magnetic_order": "none", "kind_of_order_is_decided_in_this_method": true, "net_moment_μB_per_formula_unit": 0.0}, "structure": {"cell": {"a": 14.002, "b": 7.386, "c": 7.489, "beta": 118.88}, "sites": [["Cs", "4i", 0.235, 0, 0.7206], ["Ag", "2a", 0, 0, 0], ["Cu", "4i", 0.4289, 0, 0.3059], ["Br", "4i", 0.2456, 0, 0.2198], ["Br", "8j", 0.0251, 0.2497, 0.2745]], "relaxed_in": "r²SCAN+U+rVV10 (U = 3 eV on Cu)", "starting_structure": "a calculated one from the Alexandria database"}, "ground_state": {"method": "r²SCAN+U+rVV10", "program": "dft", "energy_above_hull_meV_per_atom": 37}, "notes_on_the_results": {"notes": ["The crystal's relaxation moved far from the starting structure.", "No lower state came from starting with parallel or opposed spins.", "The ground state's Fermi level lies about 0.5 eV below a gap of about 1.6 eV, with 1 hole between them for every 11 atoms.", "The crystal comes out as a metal with its U, which suits insulators: a U favours moments, and an order of charges or orbitals that would open a gap can be missed."]}}